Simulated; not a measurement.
{"property": "binding of a point defect to a dislocation", "host": "SiC", "host_structure": "4H", "dislocation": "Frank partial of vacancy type", "burgers_vector": "1/4[0001], 2.52 Å long", "line": "⟨11-20⟩", "fault_plane": "(0001)", "core": "Si core", "form": "a bonding that a classical potential proposed, split or spread over 6 Å", "defect": "interstitial Al", "series": ["Interstitials at the Frank partial of vacancy type (Si core) in 4H-SiC, by defect", "Interstitial Al at the dislocations of 4H-SiC, by dislocation"], "definition": "The defect's energy in the perfect crystal less that at its best place found at the core, each over the same cell without it, so that a positive value means attraction. The defect is defined by the atoms added and removed, and may take any shape. The main value has the Fermi level at the middle of each method's own gap, and on each side the charge that HSE06 makes stable there, among those found. The cores' own bands keep their filling.", "cell": "A periodic cell of 720 atoms, 12.3 Å long along the line, has two straight dislocations of opposite sign, joined by a ribbon of Frank stacking fault. Each lies 16 Å from the nearest other, and the cell was strained to cancel its mean stress, except along the line. The two cores are chemically unlike. One dislocation takes the defect.", "method": "Plane-wave PAW DFT in our DFT code, at 0 K, with no vibrations or spin–orbit coupling. Every run has a cutoff of 330 eV (the middle of its fade, and below the program's default for many elements) and Gaussian smearing of 0.01 eV. r²SCAN relaxed the structures, at its own lattice. The values in HSE06 and a dielectric-dependent r²SCAN hybrid (15.1% exact exchange, which is 1/ε∞ in r²SCAN) are single points on those. Each supercell's energy follows our DFT code's search for lower electronic states, magnetic ones included. The reference is a perfect supercell of 768 atoms with the same length along the line. Forces are under 0.02 eV/Å, at the k-point (¼, ¼, ¼). Charged cells have Kumagai and Oba's correction, with r²SCAN's static permittivity (a mean of 10.0), and the two cells are aligned by the potential at the atoms farthest from the cores. A charge counts only where our own test finds its carriers bound to the defect, and not spread through the cell or along a core. A carrier that only a hybrid's own relaxation would trap is missed.", "search": "At the core the learned potential PET-MAD made 96 relaxations, from unlike hollows and other places and from random leaps. At each charge of the main search another learned potential relaxed 76 starts. In 312 more in all, the interstitial had changed places with a near atom. DFT relaxed 37 structures: the lowest of those, and at other charges its own lowest and some with a bond opened. The perfect crystal was searched likewise, with 21 in DFT.", "known_errors": "This kind of calculation missed its small check against measurements. In Si, r²SCAN binds neutral O 44% and neutral B 90% more strongly than measured, and neutral Au 53% more weakly, though measurements average over sites. A weaker check of sites, mostly against images of nitride alloys, passed with 9 of 10: in eight cases in GaN, AlN and diamond (four from one experiment) r²SCAN puts the solute on the observed side of the core, as its size alone would, and in GaN it picks the dislocation that gathers more Al, but not the one that gathers more Mg. Binding energies in other hosts, and the charge levels, are unchecked. In 15 repeats, a cell with 1.8 times the atoms changed r²SCAN's binding by 0.025 eV (3%) on average, and by up to 0.08 eV (20%) for a charged dopant in GaAs. In 5, a longer line changed it by 0.016 eV (1%) on average. In 29 random cases, two searches from different seeds, one twice as wide and neither with exchanges of atoms, gave main values within 0.05 eV in 25. For a vacancy and an interstitial in SiC they differed by 0.6 and 0.7 eV (19 and 66%). In 6 cases the energy at some charge differed by over 0.1 eV, so the other charges and the levels are less sure. On 67 bindings in 14 semiconductors, r²SCAN in VASP differed by 0.024 eV (2%) on average, and at most by 0.18 eV (43%), for Cu in InP. That leaves out five in which VASP ended in another spin state, and those in which it gave no value. In 58 tests of r²SCAN, PBEsol and RPBE on small cells, these settings gave forces within 0.5% of those at 600 eV with the default cores.", "doubts": ["Some of these results are doubtful; see the notes after them."], "charge": {"at_the_core": 1, "in_the_perfect_crystal": 3}, "charge_levels": {"about": "Transitions between the charges that count, in eV above the perfect crystal's valence edge, so with no shallow, hydrogen-like ones. HSE06 has only the charges that r²SCAN makes stable, or nearly so, in or near its gap, at the core or in the crystal. The core's are given only within the window in which the clean core stays neutral, as judged by the clean array's bands and by opening a bond to trap two carriers.", "r²SCAN": {"in_the_perfect_crystal": {"+3/+1": 1.76}, "window": [0.57, 1.74], "at_the_core": {"+2/+1": 0.84, "+1/−1": 1.48}, "binding_eV_with_the_Fermi_level_at_the_window's_ends": [5.2]}, "HSE06": {"crystal's_gap": 3.14, "in_the_perfect_crystal": {"+3/+1": 2.18}, "window": [0.59], "at_the_core": {"+3/+2": 0.71, "+2/+1": 1.17, "+1/−1": 1.92}, "binding_eV_with_the_Fermi_level_at_the_window's_ends": [5.44]}}, "by_place": {"about": "r²SCAN's binding at each unlike place that it relaxed, with the charge +1 there and in the perfect crystal.", "columns": ["x from the core's middle (Å)", "y", "the clean site's volume (% over the crystal's)", "nearest atoms", "binding (eV)"], "rows": [[0.4, 0.0, 12.4, "2 C + 2 Si at 2.00–2.32 Å", 4.72], [0.2, -2.6, 5.5, "3 C at 1.93–1.97 Å", 4.52], [2.0, 0.8, 13.5, "4 C at 2.02–2.07 Å", 4.51], [0.8, -0.6, 12.7, "4 C + 4 Si at 2.08–2.56 Å", 3.93], [0.6, -0.6, 12.7, "3 C + 3 Si at 2.08–2.56 Å", 3.84]]}, "structures_in_r²SCAN": {"about": "Of the main states. Atoms are given in Å from the guest, with z along the line, and at the core y normal to (0001). The crystal's nearest neighbours are 1.89 Å apart. An interstitial's clean site is the six nearest atoms of the clean cell. A Löwdin charge depends on its basis, and suits only a comparison of the two places.", "clean_core": {"period_ang": 3.08, "in_6.16_ang_of_line": {"rings_of_3_4_5_or_7_atoms": {"5": 6, "7": 10}, "atoms_without_their_four_usual_neighbours": {"Si bonded to 3 C and 1 Si": 8}}, "shortest_and_longest_bonds_ang": {"Si–C": [1.82, 2.07], "Si–Si": [2.26, 2.51]}, "least_and_greatest_bond_angle_deg": [85, 136]}, "at_the_core": {"ang_from_the_core's_middle": 0.4, "side": "away from the extra half-plane (stretched)", "clean_site's_Voronoi_volume_percent_over_the_crystal's": 12.4, "electron's_potential_energy_at_the_clean_site_over_the_far_atoms'_eV": -0.19, "nearest_atoms": "2 C + 2 Si at 2.00–2.32 Å", "host_atoms_that_moved_over_0.3_bonds": 4, "Lowdin_charge_e": 0.49, "moment_added_to_the_cell_muB": 0.0, "guest's_Hirshfeld_moment_muB": 0.01, "charge_correction_eV": 0.08, "atoms": ["Al 0.00 0.00 0.00", "C -0.25 0.57 1.91", "C -1.80 1.07 -0.72", "Si 1.89 0.92 -0.81", "Si -2.07 -0.75 -0.74", "Si -1.44 1.74 1.12", "Si -0.19 -2.55 -0.73", "C 2.62 0.09 0.81", "Si -1.48 -0.78 2.35", "Si 1.62 0.87 2.29", "C -2.69 -1.17 0.91", "C 0.82 -2.92 0.80", "Si -1.38 1.67 -2.51", "Si 2.57 -1.98 0.80"]}, "in_the_perfect_crystal": {"nearest_atoms": "4 C at 1.89 Å", "host_atoms_that_moved_over_0.3_bonds": 0, "Lowdin_charge_e": 0.89, "moment_added_to_the_cell_muB": 0.0, "charge_correction_eV": 0.72, "atoms": ["Al 0.00 0.00 0.00", "C 0.00 -1.89 0.00", "C -0.89 0.63 1.54", "C -0.89 0.63 -1.54", "C 1.78 0.63 0.00", "Si 0.97 1.38 -1.67", "Si 0.97 1.38 1.67", "Si -0.97 -1.39 1.67", "Si -0.97 -1.39 -1.67", "Si 1.94 -1.39 0.00", "Si -1.94 1.38 0.00"]}}, "notes_on_the_results": {"doubts": ["Atoms over two bonds from the defect moved by up to 0.7 Å, so the core has shifted or been rebuilt, and the value holds for one defect in each 12 Å of line."]}, "run_times": ["r²SCAN relaxation of the host alone in the dipole's cell, with a search for lower electronic states, in our DFT code (720 atoms): 504 s on 16 vCPUs (AMD EPYC).", "a search of a defect's sites and shapes, with the learned potential PET-MAD, 2 runs (720 to 768 atoms): 424 to 684 s each on 16 vCPUs (AMD EPYC, Intel Xeon).", "r²SCAN relaxation of the defect in the dipole's cell, with a search for lower electronic states, in our DFT code, 37 runs (721 atoms): 32 to 123 s each on one H100.", "relaxations with a learned potential, and not DFT, 20 runs (721 to 769 atoms): 14 to 38 s each on one shared H100.", "r²SCAN relaxation of the host after the guest has left, in the dipole's cell, with a search for lower electronic states, in our DFT code, 12 runs (720 atoms): 25 to 135 s each on one H100.", "HSE06 single point of the defect in the dipole's cell, with a search for lower electronic states, in our DFT code, 5 runs (721 atoms): 44 to 76 s each on one H100.", "HSE06 single point of the host alone in the dipole's cell, with a search for lower electronic states, in our DFT code (720 atoms): 39 s on one H200.", "r²SCAN relaxation of carriers that the clean core traps, in the dipole's cell, with a search for lower electronic states, in our DFT code, 2 runs (720 atoms): 547 to 781 s each on 16 vCPUs (AMD EPYC).", "HSE06 single point of carriers that the clean core traps, in the dipole's cell, with a search for lower electronic states, in our DFT code (720 atoms): 39 s on one H200.", "dielectric-dependent r²SCAN hybrid single point of the defect in the dipole's cell, with a search for lower electronic states, in our DFT code (721 atoms): 127 s on one H100.", "dielectric-dependent r²SCAN hybrid single point of the host alone in the dipole's cell, with a search for lower electronic states, in our DFT code (720 atoms): 57 s on one H200.", "r²SCAN relaxation of the host alone in the perfect supercell, with a search for lower electronic states, in our DFT code (768 atoms): 617 s on 16 vCPUs (AMD EPYC).", "r²SCAN relaxation of the defect in the perfect supercell, with a search for lower electronic states, in our DFT code, 21 runs (769 atoms): 26 to 102 s each on one H100.", "HSE06 single point of the defect in the perfect supercell, with a search for lower electronic states, in our DFT code, 3 runs (769 atoms): 48 to 52 s each on one H100.", "HSE06 single point of the host alone in the perfect supercell, with a search for lower electronic states, in our DFT code (768 atoms): 44 s on one H200.", "dielectric-dependent r²SCAN hybrid single point of the defect in the perfect supercell, with a search for lower electronic states, in our DFT code (769 atoms): 65 s on one H100.", "dielectric-dependent r²SCAN hybrid single point of the host alone in the perfect supercell, with a search for lower electronic states, in our DFT code (768 atoms): 69 s on one H200."]}